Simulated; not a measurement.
{"formula": "RbLiReBr6", "space_group": "P-31c", "property": "magnetic ground state among collinear orders", "method": {"name": "r²SCAN+rVV10", "program": "dft", "known_error": "On insulators without a U in our tests, it told rightly whether a magnet has a net moment or is an antiferromagnet in 124 of 135, missed measured ordered moments by 0.4 μB on average, and gave an order to 9 of 22 that really have none. Its competing phases and elements may have used any of our builds. Put on one zero, their energies agreed within 0.13 meV per atom in nine of ten, but about one magnetic run in fifty ended in another state."}, "notes": ["The moments are spins alone, and a site's is that within a sphere whose radius is about 0.4 of its atom's shortest bond. That holds only a third to three quarters of a 4d or 5d ion's spin.", "The values with spin–orbit coupling rest on a further run, with no atom moved and the spins started along c. All the others leave it out.", "Without a U, the gap in r²SCAN+rVV10 of a compound with moments on an open d shell can be several times too narrow.", "With spin–orbit coupling a gap in r²SCAN+rVV10 is usually too narrow, so it needn't be nearer the real one than the gap without.", "The magnetic orders were compared without spin–orbit coupling, which is strong on Re, and can change which is lowest.", "The nearest spins form triangles, whose three spins can't all be opposed. So a non-collinear order, which this search leaves out, may be lower."], "caution": "Some of these results are doubtful; see the notes after them.", "structure": {"cell": {"a": 6.738, "c": 15.101}, "sites": [["Rb", "2b", 0, 0, 0], ["Li", "2c", "1/3", "2/3", 0.25], ["Re", "2d", "2/3", "1/3", 0.25], ["Br", "12i", 0.0192, 0.3725, 0.6533]], "relaxed_in": "r²SCAN+rVV10", "starting_structure": "a calculated one from the Alexandria database"}, "values": {"magnetic_order": "antiferromagnetic", "kind_of_order_is_decided_in_this_method": true, "net_moment_μB_per_formula_unit": 0.0, "site_moments_μB": {"Re": [1.97, -1.97], "Br": [0.04, -0.04]}, "with_spin_orbit": {"sizes_of_spin_moments_μB": {"Re": 1.92}}, "without_it_on_the_same_k_points": {"sizes_of_spin_moments_μB": {"Re": 1.97}}, "list_of_orders": [{"order": "the ground state's order (spins opposed in 2/3 of the Re–Re pairs at 6.74 Å and 1/3 at 8.49 Å)", "energy_meV_per_magnetic_atom": -4.6}, {"order": "spins opposed in 2/3 of the Re–Re pairs at 6.74 Å and half at 8.49 Å", "energy_meV_per_magnetic_atom": -4.6}, {"order": "spins opposed in 2/3 of the Re–Re pairs at 6.74 Å and 2/3 at 8.49 Å", "energy_meV_per_magnetic_atom": -4.6}, {"order": "spins opposed in none of the Re–Re pairs at 6.74 Å and all at 8.49 Å", "energy_meV_per_magnetic_atom": -0.8}, {"order": "parallel spins", "energy_meV_per_magnetic_atom": 0}]}, "ground_state": {"method": "r²SCAN+rVV10", "program": "dft", "energy_above_hull_meV_per_atom": 68}, "notes_on_the_results": {"notes": ["By their coarse meshes of k-points, the list's energies can be several meV off.", "Spins are opposed in 2/3 of the Re–Re pairs at 6.74 Å and in 1/3 at 8.49 Å. The spins form (100) layers 1.9 to 3.9 Å apart, two up and two down. With its spins parallel, the net moment is 3.00 μB per formula unit, which counts the spin outside the spheres too.", "This is the lowest state found from seven collinear starts. The list's distances and energies, per Re, are from rougher runs with fewer k-points, on the structure relaxed from parallel spins. With the full k-points, and relaxed only where that promised a gain, this state lies 4.5 meV per Re below parallel spins. Relaxing this order promised next to no gain, so its structure is the one to which the parallel start relaxed. The list leaves out further states, from −0.4 up.", "The ground state's band edges weren't searched for again with spin–orbit coupling, so its gap with that may be too wide."]}}